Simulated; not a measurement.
{"formula": "Rb3V2Cl9", "space_group": "P6_3/mmc", "property": "band gap", "method": {"name": "HSE06, without phonons or spin–orbit coupling", "program": "dft", "known_error": "In our tests on 44 magnetic insulators of 3d metals, HSE06 missed the measured gap, mostly an edge of absorption, by 0.7 eV on average, and was usually too wide."}, "notes": ["The least direct gap is taken within one spin.", "HSE06's band edges were sought on its k-mesh, at points where the ground state's bands lie at or near their edges, and where its own levels pointed to a narrower gap. So a place that symmetry doesn't fix is usually taken from those bands, and is only rough.", "HSE06 can hold up moments and open a false gap in a compound that is really a metal, as many with one d electron or a mixed valence are.", "Coordinates of k are in the reciprocal axes of the conventional cell.", "The remaining notes are on the crystal's structure and ground state.", "r²SCAN+U+rVV10 can choose the wrong magnetic order, or give one to a crystal that really has none."], "caution": "The crystal's structure or ground state is in some doubt; see the notes after the results.", "values": {"band_gap_eV": 2.34, "gap_type": "indirect", "valence_top_at": "M", "conduction_bottom_at": "Γ", "least_direct_gap_eV": 2.57, "least_direct_gap_at": "near k = (0.29, 0, 0)", "sizes_of_the_largest_moments_within_atomic_spheres_μB": {"V": 1.71}}, "structure": {"cell": {"a": 6.968, "c": 17.472}, "sites": [["Rb", "2b", 0, 0, 0.25], ["Rb", "4f", "1/3", "2/3", 0.0755], ["V", "4f", "1/3", "2/3", 0.6564], ["Cl", "6h", 0.51, 0.02, 0.25], ["Cl", "12k", 0.1705, 0.341, 0.5883]], "relaxed_in": "r²SCAN+U+rVV10 (U = 1 eV on V)", "starting_structure": "a guess, made by putting other elements into another crystal's structure, and relaxing or resizing it with learned potentials"}, "ground_state": {"method": "r²SCAN+U+rVV10", "program": "dft", "energy_above_hull_meV_per_atom": 0, "band_gap_eV": 1.01, "magnetic_order": "ferromagnetic", "kind_of_order_is_decided_in_this_method": false}, "notes_on_the_results": {"notes": ["Both edges belong to the majority spin.", "The remaining notes are on the crystal's structure and ground state.", "The magnetic order is undecided, since the lowest states are too close to rank with confidence.", "The gap depends on the order: in r²SCAN+U+rVV10 and on the same k-points, another state, with opposed spins and no net moment, has a gap that is 0.20 eV wider."]}, "run_times": {"this_property": ["HSE06 single point with band energies (28 atoms, 18 k-points, bands at 3 k-points, spin-polarised): 66 s on 32 vCPUs (Intel Xeon)."]}}